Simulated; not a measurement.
{"formula": "Gd2Co3Zn14", "space_group": "R-3m", "property": "Bader charges", "method": {"name": "r²SCAN, with Bader's analysis of the density", "program": "our DFT code", "known_error": "In our tests on over 100 crystals, our DFT code's and VASP's mean charges of an element differed by 0.01 e in the median, and by about 0.3 e at most, in perchlorates, where our DFT code's match a calculation with all the electrons."}, "notes": ["Sites are numbered by element in the order of the structure's list, and are given only where an element's atoms differ by 0.05 e or more.", "A Bader charge is not an oxidation state: in a salt it's usually smaller, and in an alloy it also counts how the atoms share the space.", "Our own script averages the atoms' charges, and gives any maximum of the density on a bond between two like atoms of a non-metal or metalloid to those atoms.", "Electrons between the atoms, as in an electride, count as an atom's unless the density has a maximum there.", "The remaining notes are on the crystal's structure and ground state.", "r²SCAN puts the magnetic metals Cr, Fe and Co too low in energy beside many of their compounds, so one that has been made can seem unstable, most of all where that element is among its competing phases.", "A non-collinear magnetic order, of which none was calculated, may be lower.", "r²SCAN can give a metal moments that are too large, or that the real one lacks, and can choose the wrong order."], "caution": "The crystal's structure or ground state is in some doubt; see the notes after the results.", "structure": {"cell": {"a": 8.746, "c": 12.883}, "sites": [["Gd", "6c", 0, 0, 0.3343], ["Co", "9d", 0.5, 0, 0.5], ["Zn", "6c", 0, 0, 0.1032], ["Zn", "18f", 0.2912, 0, 0], ["Zn", "18h", 0.1646, 0.8354, 0.1817]], "relaxed_in": "r²SCAN", "starting_structure": "a calculated one from the Open Quantum Materials Database"}, "values": {"mean_charges_e": {"Gd": 1.5, "Co": -0.3, "Zn": -0.15}, "charges_of_unlike_sites_e": {"Zn1": -0.04, "Zn2": -0.16, "Zn3": -0.17}, "mean_basin_volumes_Å3": {"Gd": 18.1, "Co": 13.5, "Zn": 14.8}}, "ground_state": {"method": "r²SCAN", "program": "our DFT code", "energy_above_hull_meV_per_atom": 15, "magnetic_order": "antiferromagnetic"}, "notes_on_the_results": {"notes": ["The remaining notes are on the crystal's structure and ground state.", "In its magnetic order, a distortion strains the crystal by up to 0.4% and shifts atoms by up to 0.01 Å, which is averaged out in the structure that is given."]}, "run_times": {"this_property": ["Our DFT code, r²SCAN single point with Bader charges (38 atoms, 200 k-points, spin-polarised): 14 min on 16 vCPUs (AMD EPYC)."]}}